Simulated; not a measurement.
{"series": "A free film of a compound in the phase monoclinic (P2₁/c) with (-111) faces, 5 layers of cations thick, at +1.5% biaxial strain, bare", "what_changes": "the compound", "about": "These values are gathered from the members' own records, and the series may have further members that aren't given here. A pair of members is compared in the methods that have both. The methods disagree on it if two put it in opposite orders, each by more than any stated margin, and it's otherwise too close to tell if one is within that margin. Signs are counted likewise. A percentage is null where the mean size is within the margin. Agreement between methods doesn't show that they're right.", "quantities": [{"quantity": "the mean surface energy of its two faces, in J/m²", "methods_and_checks": ["Single points, in VASP unless another code is named, on r²SCAN+rVV10 structures that the learned potential PET-MAD searched, at 0 K with static nuclei. One-shot HSE06 is HSE06's energy and levels on r²SCAN+rVV10's orbitals, without self-consistency. r²SCAN+rVV10's bare surface energies, as means over Wulff shapes, against 17 measured on oxides, nearly all by calorimetry on powders: 28% off on average (our mark is 25%), and 7 are too large in size; the changes between them are 79% off (mark 50%), and 37 of 49 go the right way. This missed our marks. The measurements disagree too: monoclinic ZrO2 has 3.45 J/m² by its heat of solution (Radha et al., 2009), and 1.93 by that of adsorbing water (Drazin and Castro, 2015). r²SCAN+rVV10's shifts of the outer atoms, against 18 from diffraction on TiO2, Al2O3, MgO and ZnO: 64% off on average (our mark is 40%), and 12 are too large in size; 16 of 18 have the right sign. This missed our marks. A search with twice the effort, from another seed, found a lower form, by over 0.02 J/m², in 0 of 40 bare films that keep their phase. The largest gain was 0.00 J/m², or 0% of their mean surface energy. The records give the forms so found, but a film with no such start may have missed as much."], "members": [{"member": "HfO2", "r²SCAN+rVV10": 1.555, "r²SCAN": 1.323, "PBEsol": 1.236, "LDA": 1.449, "one-shot HSE06": 1.198}, {"member": "ZrO2", "r²SCAN+rVV10": 1.411, "r²SCAN": 1.198, "PBEsol": 1.14, "LDA": 1.347, "one-shot HSE06": 1.112}, {"member": "Hf0.5Zr0.5O2", "r²SCAN+rVV10": 1.477, "r²SCAN": 1.255, "PBEsol": 1.184, "LDA": 1.394, "one-shot HSE06": 1.15}], "agreement": {"margin": 0.02, "all methods": {"on_each_member's_sign": {"agree": 3, "disagree": 0}, "on_each_pair's_order": {"agree": 3, "disagree": 0}}, "r²SCAN against r²SCAN+rVV10": {"on_each_member's_sign": {"agree": 3, "disagree": 0}, "on_each_pair's_order": {"agree": 3, "disagree": 0}, "mean_difference": -0.222, "mean_absolute_difference_as_percent_of_the_mean_size": 15.0, "mean_absolute_difference_in_changes_between_members_as_percent_of_their_mean_size": 13.2}, "PBEsol against r²SCAN+rVV10": {"on_each_member's_sign": {"agree": 3, "disagree": 0}, "on_each_pair's_order": {"agree": 3, "disagree": 0}, "mean_difference": -0.294, "mean_absolute_difference_as_percent_of_the_mean_size": 19.9, "mean_absolute_difference_in_changes_between_members_as_percent_of_their_mean_size": 33.3}, "LDA against r²SCAN+rVV10": {"on_each_member's_sign": {"agree": 3, "disagree": 0}, "on_each_pair's_order": {"agree": 3, "disagree": 0}, "mean_difference": -0.0843, "mean_absolute_difference_as_percent_of_the_mean_size": 5.7, "mean_absolute_difference_in_changes_between_members_as_percent_of_their_mean_size": 29.2}, "one-shot HSE06 against r²SCAN+rVV10": {"on_each_member's_sign": {"agree": 3, "disagree": 0}, "on_each_pair's_order": {"agree": 3, "disagree": 0}, "mean_difference": -0.328, "mean_absolute_difference_as_percent_of_the_mean_size": 22.1, "mean_absolute_difference_in_changes_between_members_as_percent_of_their_mean_size": 40.3}}}, {"quantity": "the film's energy over the compound's usual crystal, in meV per cation", "methods_and_checks": ["Single points, in VASP unless another code is named, on r²SCAN+rVV10 structures that the learned potential PET-MAD searched, at 0 K with static nuclei. One-shot HSE06 is HSE06's energy and levels on r²SCAN+rVV10's orbitals, without self-consistency. r²SCAN+rVV10's bare surface energies, as means over Wulff shapes, against 17 measured on oxides, nearly all by calorimetry on powders: 28% off on average (our mark is 25%), and 7 are too large in size; the changes between them are 79% off (mark 50%), and 37 of 49 go the right way. This missed our marks. The measurements disagree too: monoclinic ZrO2 has 3.45 J/m² by its heat of solution (Radha et al., 2009), and 1.93 by that of adsorbing water (Drazin and Castro, 2015). r²SCAN+rVV10's shifts of the outer atoms, against 18 from diffraction on TiO2, Al2O3, MgO and ZnO: 64% off on average (our mark is 40%), and 12 are too large in size; 16 of 18 have the right sign. This missed our marks. A search with twice the effort, from another seed, found a lower form, by over 0.02 J/m², in 0 of 40 bare films that keep their phase. The largest gain was 0.00 J/m², or 0% of their mean surface energy. The records give the forms so found, but a film with no such start may have missed as much."], "members": [{"member": "HfO2", "r²SCAN+rVV10": 455.9, "r²SCAN": 383.6, "PBEsol": 365.4, "LDA": 446.2, "one-shot HSE06": 350.6}, {"member": "ZrO2", "r²SCAN+rVV10": 421.0, "r²SCAN": 353.7, "PBEsol": 349.3, "LDA": 427.2, "one-shot HSE06": 335.8}, {"member": "Hf0.5Zr0.5O2", "r²SCAN+rVV10": 437.1, "r²SCAN": 367.3, "PBEsol": 356.5, "LDA": 436.0, "one-shot HSE06": 342.2}], "agreement": {"margin": 3.0, "all methods": {"on_each_member's_sign": {"agree": 3, "disagree": 0}, "on_each_pair's_order": {"agree": 3, "disagree": 0}}, "r²SCAN against r²SCAN+rVV10": {"on_each_member's_sign": {"agree": 3, "disagree": 0}, "on_each_pair's_order": {"agree": 3, "disagree": 0}, "mean_difference": -69.8, "mean_absolute_difference_as_percent_of_the_mean_size": 15.9, "mean_absolute_difference_in_changes_between_members_as_percent_of_their_mean_size": 14.3}, "PBEsol against r²SCAN+rVV10": {"on_each_member's_sign": {"agree": 3, "disagree": 0}, "on_each_pair's_order": {"agree": 3, "disagree": 0}, "mean_difference": -80.9, "mean_absolute_difference_as_percent_of_the_mean_size": 18.5, "mean_absolute_difference_in_changes_between_members_as_percent_of_their_mean_size": 53.9}, "LDA against r²SCAN+rVV10": {"on_each_member's_sign": {"agree": 3, "disagree": 0}, "on_each_pair's_order": {"agree": 3, "disagree": 0}, "mean_difference": -1.53, "mean_absolute_difference_as_percent_of_the_mean_size": 1.3, "mean_absolute_difference_in_changes_between_members_as_percent_of_their_mean_size": 45.6}, "one-shot HSE06 against r²SCAN+rVV10": {"on_each_member's_sign": {"agree": 3, "disagree": 0}, "on_each_pair's_order": {"agree": 3, "disagree": 0}, "mean_difference": -95.1, "mean_absolute_difference_as_percent_of_the_mean_size": 21.7, "mean_absolute_difference_in_changes_between_members_as_percent_of_their_mean_size": 57.6}}}, {"quantity": "the film's gap, in eV", "methods_and_checks": ["Single points, in VASP unless another code is named, on r²SCAN+rVV10 structures that the learned potential PET-MAD searched, at 0 K with static nuclei. One-shot HSE06 is HSE06's energy and levels on r²SCAN+rVV10's orbitals, without self-consistency. The crystals' ionisation energies in HSE06, one-shot or self-consistent, against 9 from photoemission on oxides and GaN: 7% off on average (our mark is 10%), and 3 are too large in size; the changes between them are 71% off (mark 50%), and 24 of 27 go the right way. This missed our marks. A search with twice the effort, from another seed, found a lower form, by over 0.02 J/m², in 0 of 40 bare films that keep their phase. The largest gain was 0.00 J/m², or 0% of their mean surface energy. The records give the forms so found, but a film with no such start may have missed as much. One-shot gaps are wider than self-consistent ones by 10% in TiO2, 32% in CeO2, and within 5% of them in our other compounds that had both."], "members": [{"member": "HfO2", "r²SCAN+rVV10": 4.26, "one-shot HSE06": 5.48}, {"member": "ZrO2", "r²SCAN+rVV10": 3.95, "one-shot HSE06": 5.14}, {"member": "Hf0.5Zr0.5O2", "r²SCAN+rVV10": 4.01, "one-shot HSE06": 5.21}], "agreement": {"margin": 0.05, "one-shot HSE06 against r²SCAN+rVV10": {"on_each_member's_sign": {"agree": 3, "disagree": 0}, "on_each_pair's_order": {"agree": 3, "disagree": 0}, "mean_difference": 1.2, "mean_absolute_difference_as_percent_of_the_mean_size": 29.5, "mean_absolute_difference_in_changes_between_members_as_percent_of_their_mean_size": 9.7}}}, {"quantity": "the crystal's ionisation energy through the film's faces, as their mean, in eV", "methods_and_checks": ["Single points, in VASP unless another code is named, on r²SCAN+rVV10 structures that the learned potential PET-MAD searched, at 0 K with static nuclei. One-shot HSE06 is HSE06's energy and levels on r²SCAN+rVV10's orbitals, without self-consistency. The crystals' ionisation energies in HSE06, one-shot or self-consistent, against 9 from photoemission on oxides and GaN: 7% off on average (our mark is 10%), and 3 are too large in size; the changes between them are 71% off (mark 50%), and 24 of 27 go the right way. This missed our marks. A search with twice the effort, from another seed, found a lower form, by over 0.02 J/m², in 0 of 40 bare films that keep their phase. The largest gain was 0.00 J/m², or 0% of their mean surface energy. The records give the forms so found, but a film with no such start may have missed as much. One-shot gaps are wider than self-consistent ones by 10% in TiO2, 32% in CeO2, and within 5% of them in our other compounds that had both."], "members": [{"member": "HfO2", "r²SCAN+rVV10": 7.17, "one-shot HSE06": 7.9}, {"member": "ZrO2", "r²SCAN+rVV10": 7.05, "one-shot HSE06": 7.78}, {"member": "Hf0.5Zr0.5O2", "r²SCAN+rVV10": 7.1, "one-shot HSE06": 7.83}], "agreement": {"margin": 0.05, "one-shot HSE06 against r²SCAN+rVV10": {"on_each_member's_sign": {"agree": 3, "disagree": 0}, "on_each_pair's_order": {"agree": 2, "disagree": 0, "too_close_to_tell": 1}, "mean_difference": 0.73, "mean_absolute_difference_as_percent_of_the_mean_size": 10.3, "mean_absolute_difference_in_changes_between_members_as_percent_of_their_mean_size": 0.0}}}, {"quantity": "the mean surface stress, in N/m", "methods_and_checks": ["Single points, in VASP unless another code is named, on r²SCAN+rVV10 structures that the learned potential PET-MAD searched, at 0 K with static nuclei. One-shot HSE06 is HSE06's energy and levels on r²SCAN+rVV10's orbitals, without self-consistency. It hasn't been checked against measurements. A search with twice the effort, from another seed, found a lower form, by over 0.02 J/m², in 0 of 40 bare films that keep their phase. The largest gain was 0.00 J/m², or 0% of their mean surface energy. The records give the forms so found, but a film with no such start may have missed as much."], "members": [{"member": "HfO2", "r²SCAN+rVV10": 3.3}, {"member": "ZrO2", "r²SCAN+rVV10": 3.1}, {"member": "Hf0.5Zr0.5O2", "r²SCAN+rVV10": 3.18}]}]}